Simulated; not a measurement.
{"formula": "FeCo5Pt12", "space_group": "Cmmm", "property": "relaxed structure and formation energy", "method": {"name": "r²SCAN", "program": "our DFT code", "known_error": "On magnetic metals in our tests, it missed measured formation enthalpies by 0.08 eV per atom and volumes by 2% on average. Its competing phases and elements may have used any of our builds. Put on one zero, their energies agreed within 0.13 meV per atom in nine of ten, but about one magnetic run in fifty ended in another state."}, "notes": ["A learned potential took the relaxation's first steps, and DFT finished it. No distortion of lower symmetry was looked for, except any that an order of spins or orbitals brings, so the crystal may be unstable against one.", "The values with spin–orbit coupling rest on a further run, with no atom moved and the spins started along c. All the others leave it out. In our tests on six compounds, our DFT code and VASP differed by 0.01 eV per atom on average in the coupling's effect on the formation energy.", "The hull is built from a list of measured and predicted phases of these elements, in the same method. Most of those were relaxed by a learned potential and then loosely by DFT, which in a few left the potential's cell as it was.", "In our tests the cohesive energies of 22 transition metals missed by 0.4 eV per atom on average, and a compound carries its elements' errors in proportion.", "The states at the Fermi level are averaged over about 0.1 eV.", "A label such as Co1 counts that element's sites, in the structure's order.", "The formation energy is relative to ferromagnetic bcc Fe, ferromagnetic fcc Co (lower in r²SCAN than its usual form) and fcc Pt.", "Our list of phases has no other structure of this formula, so none was compared.", "r²SCAN puts the magnetic metals Cr, Fe and Co too low in energy beside many of their compounds, so one that has been made can seem unstable, most of all where that element is among its competing phases. In our tests, the formation energies of CoSb, Co₂P, Zr₂Co, HfCo₂, FeGe, FeSi and Cr₃Si lay about 0.1 to 0.2 eV per atom above measured ones, but those of Pt's alloys with Cr or Fe (CrPt₃, FePt, FePt₃ and Fe₃Pt) lay about as far below.", "r²SCAN can give a metal moments that are too large, or that the real one lacks, and can choose the wrong order."], "structure": {"cell": {"a": 11.448, "b": 11.534, "c": 3.844}, "sites": [["Fe", "2a", 0, 0, 0], ["Co", "2c", 0.5, 0, 0.5], ["Co", "4i", 0, 0.3368, 0], ["Co", "4j", 0, 0.1678, 0.5], ["Pt", "4g", 0.3413, 0, 0], ["Pt", "4h", 0.1571, 0, 0.5], ["Pt", "8p", 0.157, 0.1675, 0], ["Pt", "8q", 0.1578, 0.3336, 0.5]], "relaxed_in": "r²SCAN", "before_relaxation": {"source": "a guess, made by putting other elements into another crystal's structure, and relaxing or resizing it with learned potentials", "space_group": "Cmmm", "cell": {"a": 11.429, "b": 11.547, "c": 3.848}, "sites": [["Fe", "2a", 0, 0, 0], ["Co", "2c", 0.5, 0, 0.5], ["Co", "4i", 0, 0.334, 0], ["Co", "4j", 0, 0.1724, 0.5], ["Pt", "4g", 0.3426, 0, 0], ["Pt", "4h", 0.1553, 0, 0.5], ["Pt", "8p", 0.157, 0.1672, 0], ["Pt", "8q", 0.1585, 0.3342, 0.5]]}}, "values": {"formation_energy_eV_per_atom": -0.192, "energy_above_hull_meV_per_atom": 0, "cohesive_energy_eV_per_atom": 5.55, "band_gap_eV": 0.0, "states_at_fermi_level_per_eV_per_atom": 0.53, "unenhanced_sommerfeld_coefficient_mJ_per_K2_per_mol_of_atoms": 1.24, "density_g_per_cm3": 17.61, "volume_Å3_per_atom": 14.1, "magnetic_order": "ferromagnetic", "kind_of_order_is_decided_in_this_method": true, "net_moment_μB_per_formula_unit": 17.45, "formation_energy_with_spin_orbit_eV_per_atom": -0.17, "band_gap_with_spin_orbit_eV": 0.0, "states_at_fermi_level_with_spin_orbit_per_eV_per_atom": 0.59, "dimensions_of_bonding": 3, "is_polar": false, "nearest_neighbours_Å": {"Co–Pt": 2.62, "Fe–Pt": 2.63}, "neighbours": {"Fe": "8 Pt (4 at 2.63 and 4 at 2.64 Å) and 4 Co at 2.73 Å [cuboctahedron]", "Co1 and Co2": "8 Pt at 2.62 to 2.65 Å and 4 Co at 2.69 to 2.74 Å [cuboctahedron]", "Co3": "8 Pt (6 at 2.63 and 2 at 2.64 Å), 2 Fe at 2.73 Å and 2 Co at 2.74 Å [cuboctahedron]", "Pt1 and Pt4": "4 Co at 2.62 to 2.65 Å and 8 Pt at 2.71 to 2.86 Å [cuboctahedron]", "Pt2": "2 Fe at 2.63 Å, 2 Co at 2.64 Å and 8 Pt (4 at 2.73, 2 at 2.85 and 2 at 2.86 Å) [cuboctahedron]", "Pt3": "3 Co (2 at 2.63 and 1 at 2.65 Å), 1 Fe at 2.64 Å and 8 Pt (2 at 2.71, 2 at 2.73 and 4 at 2.86 Å) [cuboctahedron]"}, "shortest_distances_of_other_pairs_Å": {"Fe–Fe": 3.84}, "lowest_mixture_of_other_formulas": [{"formula": "CoPt2", "space_group": "I4/mmm", "share_of_atoms": 0.5, "formation_energy_eV_per_atom": -0.152, "structure_is_from": "Alexandria"}, {"formula": "FeCo2Pt6", "space_group": "Fmmm", "share_of_atoms": 0.5, "formation_energy_eV_per_atom": -0.228, "structure_is_by_analogy": true}], "energy_above_that_mixture_meV_per_atom": -2}, "notes_on_the_results": {"notes": ["The relaxed crystal is itself among the listed phases, one built by analogy with a form of FeCo₅Ni₁₂."]}, "run_times": {"relaxation_and_ground_state": ["The learned potential PET-OMat, first guess at the structure, which DFT may not use (18 atoms): 10 s on 4 vCPUs (AMD EPYC).", "Our DFT code, r²SCAN single point, 2 runs (18 atoms): 51 s (180 k-points, light settings) and 55 s (40 k-points, spin-polarised) on 4 vCPUs (Intel Xeon).", "Our DFT code, r²SCAN single point, 37 runs (spin-polarised): from 15 s (18 atoms, 180 k-points, light settings) to 6.7 min (36 atoms, 96 k-points, light settings) on 16 vCPUs, summing to 74 min.", "Our DFT code, r²SCAN relaxation, 7 runs (spin-polarised): from 74 s (18 atoms, 160 k-points, 5 steps) to 5.2 min (72 atoms, 40 k-points, 5 steps) on 16 vCPUs, summing to 24 min.", "Our DFT code, r²SCAN single point with band energies (18 atoms, 768 k-points, bands at 139 k-points, spin-polarised): 2.5 min on 16 vCPUs (Intel Xeon).", "Our DFT code, r²SCAN single point with density of states (18 atoms, 96 k-points, 768-point k-mesh for the density of states, spin-polarised): 82 s on 16 vCPUs (Intel Xeon).", "Our DFT code, r²SCAN+SOC single point with density of states (18 atoms, 96 k-points, 768-point k-mesh for the density of states): 4.4 min on 16 vCPUs (Intel Xeon).", "Together these used 28 vCPU-hours."]}}